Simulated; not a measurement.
{"formula": "Ba6RhPd", "space_group": "P-31c", "property": "electric field gradients and quadrupole couplings", "method": {"name": "r²SCAN", "program": "our DFT code", "known_error": "These runs use our DFT code's usual PAW data, as the ground state did."}, "notes": ["The gradients are for atoms at rest. Vzz is the tensor's principal value of largest size. A coupling is the size of eQVzz/h, for the isotope's tabulated quadrupole moment Q (Stone, IAEA, INDC(NDS)-0833, 2021).", "The gradients are those of the magnetic state, whose order, uneven filling of the orbitals or slight distortion can give a site a gradient or an asymmetry that the structure's symmetry forbids. Where it makes a site's atoms differ, the largest is given. An NQR line leaves out the hyperfine field of that order, which would split it.", "The remaining notes are on the crystal's structure and ground state.", "r²SCAN can give a metal moments that are too large, or that the real one lacks, and can choose the wrong order."], "caution": "Some of these results are doubtful; see the notes after them.", "structure": {"cell": {"a": 7.767, "c": 14.923}, "sites": [["Ba", "12i", 0.0094, 0.3259, 0.1218], ["Rh", "2b", 0, 0, 0], ["Pd", "2c", "1/3", "2/3", 0.25]], "relaxed_in": "r²SCAN", "starting_structure": "a calculated one from the Alexandria database"}, "values": {"sites": {"Ba": {"Vzz_1e21_V_per_m2": -7.08, "asymmetry": 0.33, "Vzz_axis": "at 25° to its shortest bond (to Rh)", "isotope": "137Ba", "quadrupole_coupling_size_MHz": 40.4, "highest_NQR_line_MHz": 20.6}, "Rh": {"Vzz_1e21_V_per_m2": null}, "Pd": {"Vzz_1e21_V_per_m2": -0.32, "asymmetry": 0.0, "isotope": "105Pd", "quadrupole_coupling_size_MHz": 5.03, "highest_NQR_line_MHz": 1.51}}}, "ground_state": {"method": "r²SCAN", "program": "our DFT code", "energy_above_hull_meV_per_atom": 20, "magnetic_order": "ferromagnetic", "kind_of_order_is_decided_in_this_method": false}, "notes_on_the_results": {"notes": ["In 10²¹ V/m², Vzz comes out as +0.05 (asymmetry 0.00) at Rh. That isn't given as a value, since it changes much with the k-points.", "The gradient at Pd is what is left of large parts that cancel. In our repeats of gradients over 0.3 × 10²¹ V/m² that passed our other checks, our DFT code's and VASP's sizes differed by over a quarter at 3 of 36 sites of Pd.", "At Pd, a coarser mesh of k-points may change the gradient by up to a quarter, or by 0.04 × 10²¹ V/m² where it is small.", "The remaining notes are on the crystal's structure and ground state.", "Another structure of this formula, one from OQMD in space group C2/m, lies 14 meV per atom below the crystal.", "The magnetic order is undecided, since the lowest states are too close to rank with confidence."]}, "run_times": {"this_property": ["Our DFT code, r²SCAN single point with electric field gradients (16 atoms, 294 k-points, spin-polarised): 6.2 min on 16 vCPUs (Intel Xeon).", "Our DFT code, r²SCAN single point with electric field gradients on a coarser k-mesh as a check (16 atoms, 150 k-points, spin-polarised): 3.8 min on 16 vCPUs (Intel Xeon).", "Together these used 2.7 vCPU-hours."]}}